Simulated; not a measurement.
{"series": "On the (110) face of a rutile dioxide, a metal atom takes 2 Me₂amd", "what_changes": "the compound", "about": "These values are gathered from the members' own records, and the series may have further members that aren't given here. A pair of members is compared in the methods that have both. The methods disagree on it if two put it in opposite orders, each by more than any stated margin, and it's otherwise too close to tell if one is within that margin. Signs are counted likewise. A percentage is null where the mean size is within the margin. Agreement between methods doesn't show that they're right.", "quantities": [{"quantity": "the energy to take up the last ligand from its acid, in eV", "methods_and_checks": ["A model of a step in thermal atomic layer etching. Materials and reagents are varied systematically, so this pair needn't be a known or workable etch. Each value is the energy of its equation's right side less the left, so a large positive one is a very unfavourable step. What isn't in square brackets is a gas. Each gas is the one written molecule, though some would condense or form dimers, as those of Al and Ga do strongly. Plane-wave PAW DFT, with no zero-point terms. Learned potentials proposed the structures, r²SCAN+rVV10 converged them, and any other method is a single point on those. RPBE has no dispersion term, so can put a state that dispersion binds, as it does a large adsorbed molecule, far too high. This sort missed our check against whether acetylacetone etches oxide powders continuously, a little or not at all, which tests only an order. Over 9 cases, the energy of an atom's whole removal from one flat face in r²SCAN+rVV10 put 7 of 20 like pairs (35%) in the measured order, where the mark was 75% and chance gives 50%. So these energies alone don't tell which oxides an acid etches. No other acid was tested. Split afterwards, 4 of 6 pairs of one valence were right, but only 3 of the other 14. The likely reason is that these energies lack the entropy of the gas that is used up, and so favour a metal that takes more ligands. With two or more ligands on the atom, one search alone can miss a far lower form. "], "members": [{"member": "SnO₂", "note": "[Sn with 1 Me₂amd, 1 H] + H(Me₂amd) → [Sn with 2 Me₂amd, 2 H]. Me₂amd is N,N'-dimethylacetamidinate. By a learned potential, the surface with 2 Me₂amd on its Sn atom and 2 H on its O atoms is metastable by about 2.2 eV. Its own record lists a doubt.", "r²SCAN+rVV10": -0.64, "HSE06-D3(BJ)": -0.48, "rev-vdW-DF2": -0.38, "RPBE": 1.4}, {"member": "TiO₂", "note": "[Ti with 1 Me₂amd, 1 H] + H(Me₂amd) → [Ti with 2 Me₂amd, 2 H]. Me₂amd is N,N'-dimethylacetamidinate. By a learned potential, the surface with 2 Me₂amd on its Ti atom and 2 H on its O atoms is metastable by about 1.7 eV. Its own record lists a doubt.", "r²SCAN+rVV10": -0.33, "HSE06-D3(BJ)": -0.21, "rev-vdW-DF2": -0.14, "RPBE": 1.71, "ωB97M-V": -0.4}], "agreement": {"margin": 0.03, "all methods but RPBE": {"on_each_member's_sign": {"agree": 2, "disagree": 0}, "on_each_pair's_order": {"agree": 1, "disagree": 0}}, "all methods": {"on_each_member's_sign": {"agree": 0, "disagree": 2}, "on_each_pair's_order": {"agree": 1, "disagree": 0}}, "HSE06-D3(BJ) against r²SCAN+rVV10": {"on_each_member's_sign": {"agree": 2, "disagree": 0}, "on_each_pair's_order": {"agree": 1, "disagree": 0}, "mean_difference": 0.14, "mean_absolute_difference_as_percent_of_the_mean_size": 28.9, "mean_absolute_difference_in_changes_between_members_as_percent_of_their_mean_size": 12.9}, "rev-vdW-DF2 against r²SCAN+rVV10": {"on_each_member's_sign": {"agree": 2, "disagree": 0}, "on_each_pair's_order": {"agree": 1, "disagree": 0}, "mean_difference": 0.225, "mean_absolute_difference_as_percent_of_the_mean_size": 46.4, "mean_absolute_difference_in_changes_between_members_as_percent_of_their_mean_size": 22.6}, "RPBE against r²SCAN+rVV10": {"on_each_member's_sign": {"agree": 0, "disagree": 2}, "on_each_pair's_order": {"agree": 1, "disagree": 0}, "mean_difference": 2.04, "mean_absolute_difference_as_percent_of_the_mean_size": 420.6, "mean_absolute_difference_in_changes_between_members_as_percent_of_their_mean_size": 0.0}}}]}